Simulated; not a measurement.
{"property": "binding energies and charge levels of a defect pair", "host": "rock-salt MgO", "formula": "MgO", "space_group": "Fm-3m", "defect": "Na on a site of Mg next to Sc on a site of Mg", "symbol": "Na_Mg–Sc_Mg", "method": "The defects' values and the gaps are calculated by DFT, and not measured. The main ones are the hybrid HSE06's, with PBE0's and r²SCAN's beside them where those were obtained. The program is the DFT code (and for some runs version 0.2.0), a plane-wave PAW code, at 420 eV, with one mean-value k-point in each supercell. In every functional the cell is held at r²SCAN's lattice, and the host's sites and the distances between them are r²SCAN's. At each charge r²SCAN relaxed many starts in the small cell (sites, bonds made or broken, spins and random moves), and the best of those in the main cell. HSE06 then relaxed the best few at the charges that might be stable, with further starts where a carrier might settle on one atom. PBE0, whose gap is wider, relaxed HSE06's lowest states again. Charged cells have Kumagai and Oba's correction (Phys. Rev. B 89, 195205), by our own code, with the static permittivity. Band edges are the perfect crystal's in the same functional, a hybrid's from a coarse mesh plus r²SCAN's change to a fine one, and they aren't shifted to the measured gap. As a check of the size, r²SCAN's lowest structures were relaxed again in the large cell. There is no spin–orbit coupling, dispersion term or vibrational energy. Each run's spin is collinear and fixed. Open shells with no net spin were tried only on dangling bonds in a covalent crystal, or where some moments had turned over by themselves. Holes on separate anions were mostly tried only with parallel spins, so their net spin is undecided.", "known_error": "Against 60 measured levels of pairs, most of them in Si and none a deep one in an oxide, this method's HSE06 missed by 0.09 eV on average and by at most 0.42, so close levels or spins may be in the wrong order, and 14 of the 60 came out metastable or at or beyond a band's edge. Against 18 measured binding energies HSE06 missed by 0.21 eV on average and by at most 0.74, nearly always binding too strongly. Other functionals' values weren't checked against measurements. Levels in wide-gap oxides and nitrides are probably less sure, since they move with the share of exact exchange. The large cell moved about 95% of r²SCAN's levels and bindings by 0.09 eV or less, though it tends to move a layered host's further. Searching 61 defects again, with three times the random moves, found a lower state in HSE06 for 5 of them, by 0.2 to 0.5 eV, and at 7 of 183 stable charges.", "definitions": "The two parts are nearest neighbours of their kinds of site, and an interstitial lies beside its partner or on an atom beside it. A binding energy is the separate parts' energy less the pair's, so it's positive where they attract. At a fixed charge the parts share it in the cheapest way that their counted states allow, which may leave a hole (h⁺) or an electron (e⁻) to the crystal. At a given Fermi level each has its own stable charge, and electrons come and go at that level. A neutral defect is the lowest of its neutral state and its charged ones with their carriers given to the crystal, at the band's edge or self-trapped. Each charge has the lowest sites, shape and spin that were found for it, so a level may join states on unlike sites. Levels are thermodynamic. Stable charges, structures and unlabelled values are HSE06's. A level at or just beyond an edge is of a localised state, and may lie inside the real gap, above all where HSE06's is too narrow. Another functional's values are for the same charges, from its own valence band, and may lie outside its own gap. They're left out where no such state was obtained in it, or its lowest isn't counted. A state isn't counted if a carrier has over 30% of its weight spread on the far half of the atoms, so shallow, hydrogen-like levels are missing, and such a donor or acceptor shows as charged across the gap. Nor is one in which the host breaks down at an extreme charge, by joining its anions with more holes than the parts bring or by further atoms leaving their sites, though most that have a milder charge's shape do count, as do most pairs with v_O at +2. Such states weren't searched in full. A state's energy is its cell's less the perfect cell's, with its electrons exchanged at the valence band's top and no reservoir for its atoms. Its nearest atoms are in Å from its middle. An atom's moment is the spin in its share of the cell, which can be a neighbour's dangling bond's. A small v is a vacancy.", "notes_with_values_in_HSE06_unless_they_name_another_method": [], "band_gap_eV": {"HSE06": 6.54, "PBE0": 7.28, "r2SCAN": 5.68}, "binding_energies": {"at_fixed_charge": [{"reaction": "Na_Mg(-1) + Sc_Mg(+1) → Na_Mg–Sc_Mg(0)", "binding_eV": {"HSE06": 0.51, "PBE0": 0.51, "r2SCAN": 0.52, "r2SCAN_in_the_large_cell": 0.51}}], "by_fermi_level_in_HSE06": [{"fermi_level": "the valence band's top", "reaction": "Na_Mg(0) + Sc_Mg(+1) + e⁻ → Na_Mg–Sc_Mg(0)", "binding_eV": {"HSE06": 0.23}}, {"fermi_level": "mid-gap", "reaction": "Na_Mg(-1) + Sc_Mg(+1) → Na_Mg–Sc_Mg(0)", "binding_eV": {"HSE06": 0.51}}, {"fermi_level": "the conduction band's bottom", "reaction": "Na_Mg(-1) + Sc_Mg(0) → Na_Mg–Sc_Mg(0) + e⁻", "binding_eV": {"HSE06": 0.24}}], "between_neutral_defects_in_HSE06": {"binding_eV": {"HSE06": 6.5}, "with_their_carriers_in_the_crystal": []}, "further_apart_in_r2SCAN": {"charge": 0, "about": "Some pairings beyond nearest neighbours, on the nearest pair's kinds of site, each relaxed once at its spin, with no search. A negative energy means that it's bound more strongly.", "pairings": [{"sites_apart_Å": 4.21, "energy_above_the_nearest_pair_eV": {"r2SCAN": 0.1}}]}}, "stable_charges_in_HSE06": [0], "charge_transition_levels": [], "levels_at_or_just_beyond_an_edge_in_HSE06": [{"transition": "(0/-1)", "above_valence_band_eV": {"HSE06": 6.66, "PBE0": 7.04, "r2SCAN": 5.95, "r2SCAN_in_the_large_cell": 5.92}, "below_conduction_band_in_HSE06_eV": -0.12, "below_conduction_band_in_PBE0_eV": 0.23}], "parts_alone": {"Na_Mg": {"stable_charges_in_HSE06": [0, -1], "charge_transition_levels": [{"transition": "(0/-1)", "above_valence_band_eV": {"HSE06": 0.28, "PBE0": 0.64}, "below_conduction_band_in_HSE06_eV": 6.26}]}, "Sc_Mg": {"stable_charges_in_HSE06": [1, 0], "charge_transition_levels": [{"transition": "(+1/0)", "above_valence_band_eV": {"HSE06": 6.27, "PBE0": 6.65, "r2SCAN": 5.56, "r2SCAN_in_the_large_cell": 5.56}, "below_conduction_band_in_HSE06_eV": 0.27}]}}, "states": [{"method": "HSE06", "charge": 2, "stable_for_fermi_levels_eV": null, "net_spin_μB": 2, "structure": "One Na lies on a 6-fold site of Mg, with 6 O at 2.18 to 2.22 Å. One Sc lies on a 6-fold site of Mg, with 6 O at 2.09 to 2.11 Å. Those two atoms are 2.98 Å apart. Its largest moments, in μB, are 0.61 on O and 0.58 on O.", "energy_eV": {"HSE06": 226.466}, "of_which_Kumagai_Oba_correction_eV": 0.733}, {"method": "HSE06", "charge": 1, "stable_for_fermi_levels_eV": null, "net_spin_μB": 1, "structure": "One Na lies on a 6-fold site of Mg, with 6 O at 2.19 to 2.23 Å. One Sc lies on a 6-fold site of Mg, with 6 O at 2.07 to 2.12 Å. Those two atoms are 2.95 Å apart. Its largest moments, in μB, are 0.60 on O.", "energy_eV": {"HSE06": 226.069}, "of_which_Kumagai_Oba_correction_eV": 0.214}, {"method": "HSE06", "charge": 0, "stable_for_fermi_levels_eV": [0.0, 6.54], "net_spin_μB": 0, "structure": "One Na lies on a 6-fold site of Mg, with 6 O at 2.19 to 2.24 Å. One Sc lies on a 6-fold site of Mg, with 6 O at 2.07 to 2.12 Å. Those two atoms are 2.98 Å apart.", "energy_eV": {"HSE06": 226.03}, "of_which_Kumagai_Oba_correction_eV": 0, "nearest_atoms": ["Na -1.05 0.00 -1.05", "Sc 1.05 0.00 1.05", "O 1.19 0.00 -1.01", "O -1.01 0.00 1.19", "O 1.08 -2.10 1.08", "O 1.08 2.10 1.08", "O 1.09 0.00 3.18", "O 3.18 0.00 1.09", "O -1.02 0.00 -3.25", "O -3.25 0.00 -1.02", "O -1.02 2.22 -1.02", "O -1.02 -2.22 -1.02", "Mg -3.11 0.00 -3.12", "Mg -3.12 -2.09 -1.03", "Mg -3.12 2.09 -1.03", "Mg -1.03 -2.09 -3.12", "Mg -1.03 2.09 -3.12"]}, {"method": "HSE06", "charge": -1, "stable_for_fermi_levels_eV": null, "net_spin_μB": 1, "structure": "One Sc lies on a 6-fold site of Mg, with 6 O at 2.15 to 2.21 Å. One Na lies on a 6-fold site of Mg, with 6 O at 2.22 to 2.25 Å. Those two atoms are 2.93 Å apart. Its largest moments, in μB, are 0.74 on Sc.", "energy_eV": {"HSE06": 232.691}, "of_which_Kumagai_Oba_correction_eV": 0.128}], "search": {"charges_tried": [-2, -1, 0, 1, 2], "r2SCAN_relaxations_in_the_small_cell": 185, "r2SCAN_relaxations_in_the_main_cell": 8, "HSE06_relaxations": 12}, "host_crystal": {"lattice": "relaxed in r²SCAN", "primitive_cell_Å": ["2.1022 -2.1022 0.0000", "-2.1022 0.0000 -2.1022", "2.1022 2.1022 0.0000"], "atoms_Å": ["Mg 0.0000 0.0000 0.0000", "O 2.1022 0.0000 0.0000"], "static_permittivity_in_r2SCAN_xx_yy_zz": [9.8, 9.8, 9.8], "supercells": {"small": {"atoms": 78, "nearest_image_Å": 9.9}, "main": {"atoms": 160, "nearest_image_Å": 12.6, "matrix": [[1, 4, 5], [-1, -2, 3], [3, -2, -1]], "k_point": [0.23, -0.23, -0.25]}, "large": {"atoms": 350, "nearest_image_Å": 16}}}, "run_times": ["search of many r²SCAN relaxations, four at a time, in the small cell, 8 runs (78 atoms): 400 to 1,111 s each on 16 vCPUs (AMD EPYC, Intel Xeon).", "r²SCAN relaxation, in the main cell, 10 runs: 43 to 115 s each on 8 vCPUs (AMD EPYC).", "HSE06 band edges, in the primitive cell (2 atoms): 10 s on 32 vCPUs (AMD EPYC).", "r²SCAN band edges, in the primitive cell, 2 runs (2 atoms): 6 to 21 s each on 32 vCPUs (AMD EPYC).", "HSE06 relaxation, in the main cell, 13 runs: 5 to 24 s each on one H100.", "r²SCAN relaxation, in the large cell, 4 runs: 5 to 10 s each on one H100.", "PBE0 relaxation, in the main cell, 4 runs: 5 to 18 s each on one H100.", "PBE0 band edges, in the primitive cell (2 atoms): 7 s on 32 vCPUs (AMD EPYC)."]}